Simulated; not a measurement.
{"formula": "ZnIn2Se3S", "space_group": "P1", "property": "piezoelectric response", "method": {"name": "r²SCAN+rVV10, from the Berry phases and stresses of strained cells, the Born charges and the vibrations at Γ, at 0 K, with the response to a field in r²SCAN", "program": "dft", "known_error": "In our tests of r²SCAN on three crystals like wurtzite, d₃₃ was 2 to 20% from the measured one, and a soft crystal's coefficients, or those whose electrons' and atoms' parts largely cancel, can be much further off."}, "notes": ["The coefficients are the independent ones of one domain, in Voigt's notation, with x along a and y in the plane of a and b. e is for a held strain, and d for a free crystal. Both change sign in the inverted crystal.", "The remaining notes are on the crystal's structure and ground state.", "The gap in r²SCAN+rVV10 is typically 20 to 30% too narrow, by our tests."], "structure": {"cell": {"a": 5.64, "b": 5.649, "c": 6.952, "alpha": 66.15, "beta": 66.18, "gamma": 89.61}, "sites": [["Zn", "1a", 0, 0, 0], ["In", "1a", 0.5071, 0.4895, 0.0034], ["In", "1a", 0.756, 0.2444, 0.5091], ["Se", "1a", 0.1366, 0.0735, 0.2685], ["Se", "1a", 0.3513, 0.8616, 0.7384], ["Se", "1a", 0.6067, 0.6475, 0.2692], ["S", "1a", 0.9011, 0.3707, 0.7541]], "relaxed_in": "r²SCAN+rVV10", "starting_structure": "a calculated one from the Open Quantum Materials Database"}, "values": {"largest_longitudinal_e_C_per_m2": 0.29, "largest_longitudinal_d_pC_per_N": 5.3, "largest_shear_d_pC_per_N": 9.1, "size_of_hydrostatic_d_pC_per_N": 0.2, "largest_longitudinal_g_mV_m_per_N": 58.5, "largest_thickness_coupling_k2_percent": 1.2, "largest_shear_thickness_coupling_k2_percent": 2.2, "largest_clamped_film_e31f_C_per_m2": 0.27, "largest_harvesting_figure_GPa": 0.8, "e_C_per_m2": {"e11": 0.01, "e12": 0.01, "e13": 0.01, "e14": 0.19, "e15": 0.04, "e16": 0.01, "e21": 0.01, "e22": 0.02, "e23": 0.01, "e24": -0.08, "e25": 0.2, "e26": 0.0, "e31": 0.03, "e32": -0.05, "e33": -0.02, "e34": 0.01, "e35": 0.01, "e36": 0.27}, "d_pC_per_N": {"d11": 0.5, "d12": -0.3, "d13": -0.3, "d14": 6.7, "d15": 1.5, "d16": 0.3, "d21": -0.9, "d22": 1.1, "d23": -0.2, "d24": -3.0, "d25": 7.2, "d26": 0.0, "d31": 2.3, "d32": -1.7, "d33": -0.5, "d34": 0.7, "d35": 0.3, "d36": 8.2}}, "ground_state": {"method": "r²SCAN+rVV10", "program": "dft", "energy_above_hull_meV_per_atom": 10, "magnetic_order": "none"}, "notes_on_the_results": {"notes": ["Elastic constants, with the atoms free and no field: C₁₁ = 54.0, C₁₂ = 34.0, C₁₃ = 30.6, C₂₂ = 54.7, C₂₃ = 30.5, C₃₃ = 56.0, C₄₄ = 28.5, C₅₅ = 28.3 and C₆₆ = 32.7 GPa, among others.", "The longitudinal e is largest in size along (x, y, z) = (0.49, −0.65, 0.58), at −0.29 C/m². Of that, +0.57 comes from the electrons with the atoms held, and −0.86 from the atoms' shifts.", "A plate's most nearly longitudinal thickness vibration has a coupling k² of up to 1.2%, with the plate's normal along (x, y, z) = (0.41, −0.69, 0.60). Along it, the static permittivity with the cell held is 10.0, and the stiffness against stretching is 77 GPa. A shear thickness vibration's k² is up to 2.2%, with the normal along (x, y, z) = (0.09, 0.69, 0.72). Its motion is along (x, y, z) = (0.99, −0.13, −0.04), with an e of 0.24 C/m² in size and a stiffness at zero field of 30.0 GPa. The static permittivity along that normal is 9.9.", "In a film that its substrate holds in the plane, the transverse coefficient e₃₁,f, which is the charge on its faces for a stretch in the plane, is up to 0.27 C/m² in size, with the film's normal along (x, y, z) = (0.00, 0.00, 1.00). With that normal, e₃₁,f is −0.27 C/m² for a stretch along (x, y, z) = (−0.66, 0.75, 0.00), against +0.27 for one across that. Of the −0.27, +0.55 comes from the electrons with the atoms held, and −0.82 from the atoms' shifts. The harvesting figure e₃₁,f²/ε is up to 0.80 GPa, with the normal along (x, y, z) = (0.00, 0.00, 1.00), where the film's relative permittivity is 10.4.", "In size, the largest longitudinal d is 5.3 pC/N, along (x, y, z) = (0.42, −0.70, 0.58). The largest voltage coefficient g of a plate with electrodes on its faces, which is d over the free crystal's permittivity, both along its normal, is 58.5 mV m/N, along (x, y, z) = (0.43, −0.71, 0.56). The largest shear coefficient of any cut is 9.1 pC/N in size, with the field along (x, y, z) = (0.00, 0.00, 1.00), and the shear in the plane normal to the field. The hydrostatic coefficient, which is the polarisation that an equal pressure on all sides gives, is 0.2 pC/N in size."]}, "run_times": {"this_property": ["r²SCAN+rVV10 finite-difference Γ-point phonons with their ground state (7 atoms, 96 k-points): 2.3 min on 16 vCPUs (AMD EPYC).", "r²SCAN DFPT permittivity and Born charges with their ground state (7 atoms, 96 k-points, 294-point k-mesh for the density and further k-points of its own for the field's response): 84 s on 16 vCPUs (AMD EPYC).", "r²SCAN+rVV10 single point with Berry-phase polarisation, 13 runs (7 atoms, 180 k-points): 9 to 14 s each on 16 vCPUs (AMD EPYC), summing to 2.5 min.", "Together these used 99 vCPU-minutes."]}}